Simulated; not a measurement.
{"material": "amorphous SiO₂/largely crystalline HfO₂ with an oxide layer of 75% Al and 25% V", "family": "dipole layers between amorphous silica and largely crystalline hafnia", "design": {"dopant": "V", "codopant": "Al", "share": 75}, "added_cations_1e14_per_cm2": {"Al": 5.44, "V": 1.81}, "method": "Learned potentials made this structure. NEP89 quenched the two films, and PET-MAD relaxed them, and then, with every mass set to 25 u, melted the middle of the stack at 5000 K, held it at 3200 K for 4.5 ps, cooled it to 1400 K in 9 ps and then to 100 K, and relaxed it. r²SCAN at 500 eV (PAW, Γ point, dipole correction) then relaxed it for up to 12 steps, towards 0.12 eV/Å. Atoms tagged 0 stayed where the potentials put them, and those tagged 2 moved as one body. The undoped stacks' and crystalline oxides' values were calculated beforehand in the DFT code, with the same PAW files. A threshold shift is the vacuum step of a blank, which is the same stack with a layer of HfO₂, less this stack's.", "check_against_measurements": "This method missed its check: for six elements, differences between mean shifts were 0.32 V off, where 0.25 was allowed and predicting no change gives 0.44. That supports a large change's direction, and not its size. The other quantities are unchecked. Measured with Al alone, in other stacks: +40 mV for each 10¹⁴/cm² (Suarez-Segovia et al., IEEE Electron Device Letters), and +0.12 V for 0.56 nm of its oxide (Zheng et al., IEEE Transactions on Electron Devices, 2022). No measured shift was compared for V.", "limits": "There is no silicon channel, gate metal or fixed charge, and the layer was put at the interface by hand. The potentials have no explicit long-range electrostatics. PET-MAD's energies favour large dipoles more than r²SCAN's do, so it probably exaggerates differences between layers. The slab's free faces can set its gap. The melt's height is fixed by an assumed volume for each oxide, which the added thickness mostly repeats.", "note": "This is one small glass. Its step scatters from glass to glass by 0.6 to 1.2 V, depending on the layer, so only the mean of many is a prediction. A state's shares are as the DFT code divides it among the atoms, and another division would give other shares.", "zero_of_the_shifts": "The blank only adds HfO₂ to HfO₂, which should shift nothing, yet its vacuum step lies 0.26 ± 0.05 V from that of the stack with no layer, for an unknown cause. So the zero of these shifts is unsure by about that much, and those from the blank were mostly more negative than the measured ones.", "threshold_shift_of_all_cells_V": {"mean": 0.284, "standard_error": 0.077, "cells": 127, "mean_from_the_stack_with_no_layer": 0.555}, "r2SCAN": {"vacuum_step_hafnia_less_silica_eV": -3.334, "slab_gap_eV": 1.955, "highest_filled_state_shares": {"O": 0.96, "Si": 0.03, "Hf": 0.0, "Al": 0.0, "V": 0.0}, "lowest_empty_state_shares": {"O": 0.26, "Si": 0.0, "Hf": 0.03, "Al": 0.01, "V": 0.7}, "threshold_shift_V": 1.544, "largest_force_left_eV_per_angstrom": 0.1, "dopants": {"Al": {"effective_coordination_number": 3.97, "oxygen_bond_angstrom": 1.776, "share_of_its_oxygens_on_Si": 0.58, "share_of_its_oxygens_on_Hf": 0.32}, "V": {"effective_coordination_number": 3.9, "oxygen_bond_angstrom": 1.715, "share_of_its_oxygens_on_Si": 0.25, "share_of_its_oxygens_on_Hf": 0.25}}, "Si_O_Si_bridges": 41, "oxygens_on_one_Si": 15, "O_O_bonds": 0}, "structure_from_the_learned_potentials": {"cell_angstrom": [10.5, 10.5, 29.0], "elements": "O O Si O Si O Si O O O O Si O Si O O Si O O O O O O Si O O O O Si O O O Si Si Si O O Si O O Si O Si O O Si Si O O Si O Si Si O Si Si O O O O O O O O O O O Si O O Si Si Hf O O Hf O Hf Hf O O O O O O Hf O Hf O O O O O Hf Hf O Hf Hf O O Hf Hf O O Hf Hf Hf O O Hf O Hf O O O O O O Hf Hf O O O Hf O Hf O O O O O O O O O O O O Hf O O O Hf Hf Al O O O O Al O O O O Al Al O O O Al O O V V Al O", "tags": "1110001100010010101011111100111101111010010011000101000010111001101101012222221122122222112122221221112112112121112222121212112111211111211211211111111111111111111111", "positions_angstrom": [[6.561, 2.94, 10.381], [2.466, 5.746, 10.18], [1.276, 6.647, 10.894], [10.055, 2.446, 9.089], [4.059, 4.326, 6.139], [10.076, 6.903, 7.931], [2.991, 8.089, 13.152], [6.254, 9.719, 10.93], [9.13, 8.247, 6.052], [6.52, 6.773, 7.894], [8.006, 0.011, 5.984], [4.808, 9.006, 10.621], [5.602, 4.932, 6.073], [1.937, 6.441, 5.831], [1.193, 7.85, 9.823], [5.473, 0.71, 6.721], [9.988, 4.298, 15.384], [7.048, 4.171, 8.126], [8.25, 6.864, 12.319], [9.766, 10.467, 7.837], [8.205, 9.734, 12.75], [5.412, 7.754, 9.797], [3.894, 9.863, 9.584], [3.286, 0.852, 9.592], [4.816, 4.666, 9.757], [10.215, 6.058, 10.838], [3.003, 5.303, 5.293], [2.064, 6.485, 7.456], [7.532, 0.058, 11.512], [6.453, 9.469, 18.041], [2.099, 3.432, 9.561], [8.573, 10.498, 15.904], [3.913, 1.186, 6.565], [8.587, 6.473, 10.819], [6.451, 4.347, 9.649], [6.684, 1.283, 12.173], [1.85, 2.731, 13.86], [9.46, 9.825, 6.347], [7.528, 5.312, 10.389], [7.665, 1.368, 8.179], [1.809, 9.397, 6.088], [8.165, 7.721, 9.806], [6.841, 5.403, 7.07], [6.835, 9.361, 8.097], [8.66, 0.467, 10.358], [0.922, 2.43, 10.118], [6.793, 7.977, 8.953], [0.389, 10.054, 5.563], [3.007, 0.001, 5.856], [5.579, 2.247, 11.458], [3.948, 2.685, 5.847], [3.238, 4.607, 9.256], [1.074, 7.456, 8.292], [0.328, 6.162, 5.526], [9.141, 1.09, 8.853], [9.542, 6.713, 6.404], [5.935, 5.098, 14.627], [3.537, 4.511, 7.62], [4.316, 1.652, 10.594], [5.008, 3.19, 12.629], [1.733, 7.273, 12.314], [3.166, 1.264, 8.011], [1.465, 8.93, 7.651], [0.373, 2.649, 11.661], [3.829, 8.633, 11.806], [2.218, 7.992, 5.326], [9.668, 8.326, 14.392], [5.304, 1.834, 16.119], [8.254, 5.712, 6.291], [1.74, 1.007, 10.122], [6.946, 0.243, 7.227], [0.392, 2.373, 13.278], [9.876, 8.813, 23.27], [2.873, 2.316, 21.701], [8.122, 4.72, 23.696], [8.125, 0.905, 22.181], [9.871, 2.318, 21.698], [4.624, 0.905, 22.184], [4.655, 5.186, 18.464], [8.21, 8.927, 19.754], [2.873, 7.563, 21.684], [1.124, 9.957, 23.702], [9.871, 9.057, 17.957], [8.128, 9.962, 23.702], [9.875, 5.036, 21.882], [6.375, 8.814, 23.274], [6.373, 10.29, 21.892], [1.126, 6.151, 22.164], [4.597, 0.364, 16.049], [8.013, 1.126, 19.804], [4.621, 9.961, 23.707], [2.166, 7.479, 14.641], [9.88, 7.564, 21.682], [2.875, 3.569, 23.282], [6.374, 3.572, 23.278], [8.122, 2.276, 23.654], [2.703, 2.624, 19.571], [9.873, 3.57, 23.28], [9.876, 10.29, 21.886], [5.83, 1.618, 17.688], [4.618, 10.433, 18.236], [7.991, 5.16, 18.186], [4.626, 2.274, 23.658], [8.231, 3.658, 19.524], [6.446, 7.889, 19.548], [1.125, 0.904, 22.18], [9.857, 2.374, 19.609], [1.2, 6.424, 19.977], [1.124, 7.515, 23.64], [9.892, 7.688, 19.52], [1.125, 4.714, 23.698], [1.251, 5.325, 17.978], [4.566, 3.659, 19.882], [2.973, 4.055, 18.017], [6.374, 5.037, 21.876], [8.127, 7.521, 23.636], [6.37, 2.316, 21.697], [2.876, 5.034, 21.884], [2.836, 7.786, 19.683], [8.125, 6.154, 22.162], [4.119, 2.966, 15.606], [4.626, 4.718, 23.698], [8.079, 6.443, 20.025], [2.874, 8.812, 23.272], [2.894, 9.219, 16.992], [8.314, 10.274, 18.161], [1.12, 2.271, 23.655], [4.645, 6.399, 20.071], [10.105, 5.711, 14.663], [9.824, 6.094, 18.277], [6.376, 7.567, 21.684], [4.483, 6.952, 16.093], [0.849, 3.689, 19.271], [1.06, 1.266, 20.113], [6.764, 7.798, 14.516], [1.338, 9.025, 19.389], [4.628, 7.52, 23.636], [6.426, 2.292, 15.108], [6.3, 2.58, 19.532], [2.874, 10.288, 21.888], [3.016, 6.585, 18.045], [4.879, 1.061, 19.993], [4.625, 6.153, 22.163], [1.102, 10.413, 17.82], [0.444, 7.156, 14.976], [9.811, 3.202, 14.202], [9.969, 1.169, 17.987], [10.416, 0.816, 13.663], [3.051, 9.569, 13.932], [2.783, 7.492, 16.364], [4.51, 8.886, 19.54], [2.852, 1.002, 18.425], [6.402, 6.529, 18.082], [8.869, 4.297, 16.57], [8.126, 8.123, 13.428], [2.967, 10.328, 15.458], [0.582, 9.817, 15.827], [2.007, 1.18, 16.117], [1.076, 6.914, 16.66], [2.258, 2.812, 15.545], [6.236, 4.038, 18.017], [4.273, 6.975, 13.475], [9.782, 10.128, 14.808], [5.434, 6.727, 14.667], [5.458, 3.477, 14.239], [0.989, 4.009, 16.213]]}, "structure_after_r2SCAN": {"cell_angstrom": [10.5, 10.5, 29.0], "elements": "O O Si O Si O Si O O O O Si O Si O O Si O O O O O O Si O O O O Si O O O Si Si Si O O Si O O Si O Si O O Si Si O O Si O Si Si O Si Si O O O O O O O O O O O Si O O Si Si Hf O O Hf O Hf Hf O O O O O O Hf O Hf O O O O O Hf Hf O Hf Hf O O Hf Hf O O Hf Hf Hf O O Hf O Hf O O O O O O Hf Hf O O O Hf O Hf O O O O O O O O O O O O Hf O O O Hf Hf Al O O O O Al O O O O Al Al O O O Al O O V V Al O", "tags": "1110001100010010101011111100111101111010010011000101000010111001101101012222221122122222112122221221112112112121112222121212112111211111211211211111111111111111111111", "positions_angstrom": [[6.55, 2.875, 10.295], [2.444, 5.69, 10.168], [1.258, 6.596, 10.857], [10.055, 2.446, 9.089], [4.059, 4.326, 6.139], [10.076, 6.903, 7.931], [3.029, 8.066, 13.019], [6.286, 9.67, 10.944], [9.13, 8.247, 6.052], [6.52, 6.773, 7.894], [8.006, 0.011, 5.984], [4.832, 9.004, 10.555], [5.602, 4.932, 6.073], [1.937, 6.441, 5.831], [1.191, 7.827, 9.829], [5.473, 0.71, 6.721], [10.106, 4.259, 15.184], [7.048, 4.171, 8.126], [8.21, 6.836, 12.296], [9.766, 10.467, 7.837], [8.269, 9.768, 12.728], [5.421, 7.724, 9.791], [3.97, 9.873, 9.498], [3.287, 0.826, 9.565], [4.815, 4.644, 9.765], [10.198, 6.023, 10.833], [3.003, 5.303, 5.293], [2.064, 6.485, 7.456], [7.544, 0.064, 11.489], [6.578, 9.394, 17.774], [2.134, 3.385, 9.511], [8.703, 10.462, 15.702], [3.913, 1.186, 6.565], [8.573, 6.435, 10.797], [6.444, 4.319, 9.632], [6.66, 1.267, 12.14], [1.97, 2.701, 13.718], [9.46, 9.825, 6.347], [7.518, 5.26, 10.409], [7.665, 1.368, 8.179], [1.809, 9.397, 6.088], [8.16, 7.691, 9.804], [6.841, 5.403, 7.07], [6.835, 9.361, 8.097], [8.673, 0.474, 10.358], [0.953, 2.399, 10.041], [6.793, 7.977, 8.953], [0.389, 10.054, 5.563], [3.007, 0.001, 5.856], [5.572, 2.229, 11.393], [3.948, 2.685, 5.847], [3.248, 4.582, 9.238], [1.074, 7.456, 8.292], [0.328, 6.162, 5.526], [9.141, 1.09, 8.853], [9.542, 6.713, 6.404], [6.079, 5.124, 14.504], [3.537, 4.511, 7.62], [4.276, 1.628, 10.603], [5.038, 3.243, 12.521], [1.74, 7.212, 12.278], [3.166, 1.264, 8.011], [1.465, 8.93, 7.651], [0.426, 2.672, 11.57], [3.775, 8.618, 11.661], [2.218, 7.992, 5.326], [9.801, 8.29, 14.219], [5.429, 1.794, 15.875], [8.254, 5.712, 6.291], [1.736, 0.958, 10.09], [6.946, 0.243, 7.227], [0.516, 2.332, 13.144], [10.01, 8.748, 22.984], [3.006, 2.251, 21.415], [8.255, 4.655, 23.411], [8.258, 0.84, 21.896], [10.004, 2.253, 21.412], [4.757, 0.84, 21.899], [4.784, 5.122, 18.178], [8.33, 8.861, 19.486], [3.006, 7.498, 21.399], [1.258, 9.892, 23.416], [10.002, 9.048, 17.727], [8.261, 9.897, 23.417], [10.008, 4.971, 21.596], [6.508, 8.749, 22.988], [6.506, 10.225, 21.607], [1.26, 6.086, 21.879], [4.674, 0.35, 15.793], [8.15, 1.068, 19.563], [4.754, 9.896, 23.422], [2.31, 7.429, 14.507], [10.013, 7.499, 21.396], [3.008, 3.504, 22.997], [6.507, 3.507, 22.992], [8.256, 2.211, 23.368], [2.836, 2.587, 19.304], [10.006, 3.505, 22.994], [10.009, 10.225, 21.6], [5.986, 1.535, 17.429], [4.752, 10.366, 17.966], [8.108, 5.113, 17.934], [4.759, 2.209, 23.372], [8.354, 3.604, 19.268], [6.568, 7.829, 19.261], [1.258, 0.84, 21.894], [9.976, 2.344, 19.332], [1.338, 6.367, 19.72], [1.258, 7.45, 23.355], [10.027, 7.658, 19.246], [1.258, 4.649, 23.412], [1.365, 5.288, 17.746], [4.695, 3.604, 19.611], [3.089, 3.999, 17.754], [6.508, 4.972, 21.591], [8.261, 7.456, 23.35], [6.503, 2.251, 21.412], [3.01, 4.969, 21.598], [2.964, 7.744, 19.415], [8.258, 6.089, 21.877], [4.252, 2.96, 15.445], [4.759, 4.653, 23.413], [8.189, 6.383, 19.759], [3.008, 8.747, 22.987], [3.026, 9.203, 16.81], [8.424, 10.236, 17.901], [1.254, 2.206, 23.369], [4.782, 6.332, 19.791], [10.244, 5.662, 14.456], [9.943, 6.033, 18.055], [6.51, 7.502, 21.398], [4.596, 6.935, 15.934], [0.984, 3.64, 19.049], [1.169, 1.181, 19.808], [6.884, 7.852, 14.504], [1.45, 8.96, 19.166], [4.761, 7.455, 23.35], [6.553, 2.289, 14.89], [6.429, 2.52, 19.262], [3.008, 10.223, 21.603], [3.131, 6.521, 17.808], [5.036, 0.994, 19.732], [4.758, 6.088, 21.878], [1.213, 10.425, 17.636], [0.577, 7.112, 14.758], [9.912, 3.119, 14.065], [10.065, 1.158, 17.719], [10.578, 0.759, 13.484], [3.037, 9.561, 13.764], [2.894, 7.473, 16.192], [4.641, 8.83, 19.283], [3.018, 0.957, 18.217], [6.532, 6.474, 17.797], [8.98, 4.252, 16.351], [8.199, 8.14, 13.344], [3.007, 10.328, 15.268], [0.734, 9.791, 15.634], [2.101, 1.188, 15.977], [1.172, 6.902, 16.474], [2.39, 2.809, 15.391], [6.363, 3.973, 17.766], [4.427, 7.045, 13.334], [9.92, 10.09, 14.613], [5.57, 6.753, 14.528], [5.583, 3.515, 14.088], [1.094, 3.988, 16.023]]}, "run_times": ["melt and quench of 2 cells with the learned potential PET-MAD, 64 runs (166 atoms): 2,394 to 5,449 s each on 4 vCPUs (AMD EPYC, Intel Xeon).", "r²SCAN relaxation, 128 runs (166 atoms): 111 to 646 s each on 16 vCPUs (AMD EPYC, Intel Xeon).", "HSE06 single point, 4 runs (166 atoms): 408 to 1,117 s each on 16 vCPUs (AMD EPYC, Intel Xeon)."]}